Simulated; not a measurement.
{"step": "CHCCCHO* → CHCCCH* + O*", "face": "Ir(100)", "about": "Part of a network of reactions for the thermal atomic layer deposition of Ir on itself. The slab was cut from the crystal at rev-vdW-DF2's lattice (a = 3.859 Å), and is 7.7 Å thick, with its lowest 60% of atoms held. In rev-vdW-DF2 its surface energy is 22% above that of the lowest face that was tried, (111). In rev-vdW-DF2's tests of this slab with Cl, CO and an adatom, a finer k-mesh than the energies' moved an energy of adsorption by up to 0.009 eV (0.5%), a wider cell (where the site was the same) by 0.02 eV (0.9%), and more held layers by 0.06 eV (3.3%), where the percentages are of those energies' mean size. This face is as it was cut. A real clean Ir(100) takes on a denser, nearly hexagonal top layer, which many adsorbates undo, and which wasn't calculated.", "method": "Plane-wave PAW DFT in our DFT code. rev-vdW-DF2 made the structures and vibrations, from starts that learned potentials proposed, and r²SCAN+rVV10, optB88-vdW and RPBE are single points on those structures. optB88-vdW is close kin to rev-vdW-DF2, so their agreement shows little, and RPBE has no dispersion, so it binds large fragments too weakly. A star marks what is adsorbed. Each fragment is alone in its cell on a clean face, where a film that grows is crowded and rough. Energies are electronic, with no zero-point energy unless they say so. The slab is Ir80, with its lowest 48 atoms held, in a cell of 1.19 nm² by 25 Å, with a dipole correction. Its k-mesh is 2×2 shifted for structures and 3×3 shifted for energies, which are extrapolated from a Gaussian smearing of 0.2 eV. Each energy had a search for lower electronic states. rev-vdW-DF2's also tested for a magnet, and the other methods have spin only where it found one. Wavenumbers are with the slab held still, so by the reduced mass the stretch of a bond to one of its atoms is too low, by up to about half where that atom is much the lighter. Reactants and products are each at their lowest found, and apart, from runs that aren't among those timed here. Atoms count as bonded within 1.22 times the sum of their covalent radii plus 0.1 Å, and hollows of different stacking aren't told apart.", "search": "The learned potential PET-MAD began 18 scans and 40 guesses with the bonds half made, and refined the lowest, which it also tried at 24 other places. Another learned potential climbed from 32 copies of the lowest tops. DFT tried 3 of the lowest paths, and a lower one may exist. Moves between sites and conformers are taken to be faster than the step. One calculator jumped between all these structures, which is the likely cause of any warning on its trajectory's energy.", "known_errors": ["Against 15 barriers of small molecules on Ru, Rh, Ir and NiAl, derived from measurements (three are those of functionals that match molecular beams, one of them RPBE), the mean absolute error was 0.41 eV (46% of the mean size) in rev-vdW-DF2, 0.50 (55%) in r²SCAN+rVV10, 0.35 (39%) in optB88-vdW and 0.16 (18%) in RPBE. On average rev-vdW-DF2 put the 7 from the gas 0.56 eV (77%) too low, the 5 splittings on the surface 0.29 eV (31%) too low and the 3 recombinations 0.28 eV (22%) too high. In rev-vdW-DF2, 29 differences between them of over 0.2 eV (0.87 on average) were 58% off, and 86% had the right sign. So rev-vdW-DF2 missed our pass mark (0.2 eV and 25%, with differences under 50% off and 85% right in sign). RPBE met it. Trends between faces are barely tested. No measured case had a halogen, a precursor or a large ligand, or was on Mo or a silicide.", "A random 162 steps were searched again on PET-MAD alone, about three times as hard and from another seed. In rev-vdW-DF2 its top was over 0.1 eV lower (about 14% of a typical barrier) in 24, and that much higher in 11. Only 10 of the lower ones were converged saddles that lead to the products, and those were at most 0.5 eV lower.", "As a test of the program alone, VASP made r²SCAN+rVV10 single points on the same structures for 1099 steps of smaller fragments without spin. Its barriers differed from our DFT code's by a mean 0.004 eV (0.6% of their mean size), and by at most 0.03."], "outcome": "The top is a saddle that was converged on DFT's forces, with a negative curvature along its mode. DFT relaxations from its two sides gave the structures before and after it. Those could stop at 0.05 eV/Å, so either may be a shelf and no true minimum.", "top_above_the_reactants_eV": {"rev-vdW-DF2": 1.05, "r²SCAN+rVV10": 1.15, "optB88-vdW": 1.07, "RPBE": 1.07, "range": "0.10 eV, 9% of their mean size (0.10 eV without RPBE)"}, "reaction_energy_eV": {"rev-vdW-DF2": -0.41, "r²SCAN+rVV10": -0.36, "optB88-vdW": -0.39, "RPBE": -0.43, "range": "0.07 eV, 18% of their mean size (0.05 eV without RPBE)", "signs": "agree"}, "rates": {"about": "By transition-state theory, at kT/h over the highest in free energy of the top and the two sides, with no tunnelling, diffusion or count of equivalent paths. Where two fragments meet, a constant is per site, and is to be multiplied by both coverages. The adsorbate's atoms vibrate harmonically on a rigid slab, with imaginary modes and those under 50 cm⁻¹ raised to that, which understates the entropy of what is loosely bound.", "°C": [200, 300, 400], "forward": {"rev-vdW-DF2_zero_point_change_to_the_top_eV": -0.07, "rev-vdW-DF2_prefactor_over_the_top_at_300_°C_per_s": "5.5e+12", "log10_rate_constant_per_s": {"rev-vdW-DF2": [2.2, 4.1, 5.4], "r²SCAN+rVV10": [1.2, 3.2, 4.7], "optB88-vdW": [2.0, 4.0, 5.3], "RPBE": [2.0, 3.9, 5.3], "range": [1.0, 0.9, 0.7], "range_without_RPBE": [1.0, 0.9, 0.7]}}, "backward": {"rev-vdW-DF2_zero_point_change_to_the_top_eV": 0.0, "rev-vdW-DF2_prefactor_over_the_top_at_300_°C_per_s": "5.4e+12", "log10_rate_constant_per_s": {"rev-vdW-DF2": [-2.9, -0.1, 1.8], "r²SCAN+rVV10": [-3.4, -0.6, 1.4], "optB88-vdW": [-2.8, -0.1, 1.8], "RPBE": [-3.3, -0.5, 1.5], "range": [0.6, 0.5, 0.4], "range_without_RPBE": [0.6, 0.5, 0.4]}}}, "in_rev-vdW-DF2": {"apart": {"CHCCCHO*": "C to 2 Ir (×3); O to 2 Ir", "CHCCCH*": "C to 2 Ir (×4)", "O*": "O to 2 Ir"}, "along_the_path": {"before": {"eV_against_the_top_on_the_structures_mesh": -1.08, "parting_C5–O7_Å": 1.34, "bonded": "C to 2 Ir (×3); O to 2 Ir"}, "top": {"eV_against_the_top_on_the_structures_mesh": 0.0, "parting_C5–O7_Å": 1.93, "bonded": "C to 2 Ir (×4); O to 2 Ir"}, "after": {"eV_against_the_top_on_the_structures_mesh": -1.0, "parting_C5–O7_Å": 3.68, "bonded": "C to 2 Ir (×4); O to 2 Ir"}}, "at_the_top": {"bonds_to_the_slab_Å": {"C1–Ir(s)": [2.1, 2.11], "C3–Ir(s)": [2.17, 2.28], "C4–Ir(s)": [2.07, 2.15], "C5–Ir(s)": [2.11, 2.23], "O7–Ir(s)": [1.97, 2.06]}, "own_bonds_Å": {"C1–H2": 1.09, "C1–C3": 1.41, "C3–C4": 1.36, "C4–C5": 1.43, "C5–H6": 1.09}, "bader_charge_e": -1.08, "bader_charges_e": {"C1": -0.16, "H2": 0.1, "C3": -0.26, "C4": -0.14, "C5": -0.03, "H6": 0.12, "O7": -0.71}, "work_function_eV": {"clean": 5.81, "with_it": 5.27}, "d_band_centre_of_the_bonded_atoms_when_clean_eV": -2.02, "largest_move_of_a_slab_atom_Å": 0.2, "wavenumbers_cm-1": "446i 177 250 326 358 365 383 393 461 475 556 578 725 809 818 1034 1046 1151 1616 3045 3066", "structure_Å": "C1 0.00 0.00 1.58; H2 0.02 -0.54 2.54; C3 -0.04 1.40 1.51; C4 0.01 2.76 1.60; C5 1.00 3.78 1.73; H6 1.57 3.91 2.65; O7 -0.12 5.33 1.51; Ir(s) 1.39 -0.42 0.05; Ir(s) -1.38 -0.42 0.06; Ir(s) 1.51 2.31 0.12; Ir(s) -1.41 2.38 0.14; Ir(s) 1.44 5.13 0.18; Ir(s) -1.46 5.13 0.10"}}, "run_times": ["a search for a fragment's poses with the learned potential PET-MAD (87 atoms): 1,340 s on 16 vCPUs (Intel Xeon).", "a search for a step's saddles with the learned potential PET-MAD (87 atoms): 1,298 s on 16 vCPUs (Intel Xeon).", "rev-vdW-DF2 search for a saddle and its ends in our DFT code, with the learned potential PET-MAD choosing the steps (87 atoms): 1,278 s on 16 vCPUs (AMD EPYC).", "rev-vdW-DF2 relaxation of a slab in our DFT code (80 atoms): 58 s on 16 vCPUs (Intel Xeon).", "rev-vdW-DF2 single point on a slab in our DFT code, with a search for lower electronic states, 3 runs (80 to 87 atoms): 29 to 847 s each on 16 vCPUs (AMD EPYC, Intel Xeon).", "r²SCAN+rVV10 single point on a slab in our DFT code, with a search for lower electronic states, 2 runs (80 to 87 atoms): 193 to 217 s each on 16 vCPUs (AMD EPYC).", "optB88-vdW single point on a slab in our DFT code, with a search for lower electronic states, 2 runs (80 to 87 atoms): 49 to 81 s each on 16 vCPUs (AMD EPYC).", "RPBE single point on a slab in our DFT code, with a search for lower electronic states, 2 runs (80 to 87 atoms): 56 to 133 s each on 16 vCPUs (AMD EPYC, Intel Xeon).", "searches for saddles and their ends with a learned potential, and not DFT (87 atoms): 19 s on one shared H100.", "rev-vdW-DF2 force constants of an adsorbate by finite differences in our DFT code, 2 runs (87 atoms): 350 to 536 s each on 16 vCPUs (AMD EPYC)."]}